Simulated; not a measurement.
{"formula": "Ca2MnNi2", "space_group": "C2/m", "property": "plasma frequency and Fermi velocity", "method": {"name": "r²SCAN", "program": "The DFT code and BoltzTraP2 26.3.1", "known_error": "In our tests on 28 metals, its plasma frequencies missed the measured ones by 13% in the median and were mostly too high, most of all in the magnets Fe and FeSn, at 1.7 and 2.6 times the measured."}, "notes": ["BoltzTraP2 interpolated the bands from 3302 irreducible k-points. The sums over the Fermi surface are at 300 K, without spin–orbit coupling. The plasma frequency is Drude's, unscreened. All electrons are taken to have one mean free path λ, which isn't calculated. Correlations that make electrons heavier are left out.", "These are the figures of the magnetic order that is given, and can change much with that order.", "The remaining notes are on the crystal's structure and ground state.", "A non-collinear magnetic order, of which none was calculated, may be lower.", "r²SCAN can give a metal moments that are too large, or that the real one lacks, and can choose the wrong order."], "values": {"plasma_frequency_eV": 2.93, "rms_fermi_velocity_1e5_m_per_s": 3.65, "resistivity_times_mean_free_path_1e-16_ohm_m2": 23.1, "lowest_plasma_frequency_eV": 2.25, "highest_plasma_frequency_eV": 3.62, "resistivity_times_mean_free_path_along_best_axis_1e-16_ohm_m2": 17.1, "resistivity_times_mean_free_path_along_worst_axis_1e-16_ohm_m2": 34.4}, "structure": {"cell": {"a": 9.867, "b": 5.378, "c": 8.154, "beta": 114.51}, "sites": [["Ca", "4i", 0.1954, 0, 0.3521], ["Ca", "4i", 0.2003, 0, 0.8454], ["Mn", "4i", 0.4959, 0, 0.2379], ["Ni", "4g", 0, 0.2231, 0], ["Ni", "4h", 0, 0.2621, 0.5]], "relaxed_in": "r²SCAN", "starting_structure": "a calculated one from the Alexandria database"}, "ground_state": {"method": "r²SCAN", "program": "dft", "energy_above_hull_meV_per_atom": 92, "magnetic_order": "antiferromagnetic"}, "notes_on_the_results": {"notes": ["The plasma frequency is 3.62 eV along b, 2.75 at 4° from [10−1] and 2.25 at 8° from [101], with a root mean square of 2.93. On their own k-mesh, these sums have 0.48 states per eV and atom at the Fermi level.", "The resistivity times λ is 17.1 × 10⁻¹⁶ Ω m² along b, 23.5 at 8° from [10−1] and 34.4 at 3° from [101], with a harmonic mean of 23.1.", "The remaining notes are on the crystal's structure and ground state.", "The crystal's relaxation began in space group Immm with 5 atoms in the primitive cell, and didn't keep that symmetry.", "Against the structure on which the magnetic orders were first compared, the lowest one's relaxation shifts atoms by up to 0.17 Å."]}, "run_times": {"this_property": ["r²SCAN single point with band energies, 23 runs (20 atoms, 256 k-points, spin-polarised): from 62 s (bands at 61 k-points) to 11 min (bands at 303 k-points) on 16 vCPUs, summing to 95 min.", "BoltzTraP2, band interpolation and Boltzmann transport, 4 runs (20 atoms, 20 bands): from 4 s (61 irreducible k-points) to 9 s (1,214 irreducible k-points) on 4 vCPUs (AMD EPYC), summing to 22 s.", "BoltzTraP2, band interpolation and Boltzmann transport (20 atoms, 20 bands, 3,302 irreducible k-points): 50 s on 32 vCPUs (AMD EPYC).", "Together these used 26 vCPU-hours."]}}